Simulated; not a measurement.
{"formula": "Ni(VO)2(PO4)2", "space_group": "P2_1/c", "property": "altermagnetism and spin splitting", "method": {"name": "r²SCAN+U (U = 2.4 eV on Ni and 1 eV on V)", "program": "dft", "known_error": "Its classing of a given order agreed with a second analysis for all 137 antiferromagnets in our tests, so it is as sure as the calculated order and structure."}, "notes": ["The remaining notes are on the crystal's structure and ground state.", "In our tests on oxides, the gap in r²SCAN with a U missed measured ones by 0.5 eV on average, and was about as often too wide as too narrow.", "r²SCAN+U can choose the wrong magnetic order, or give one to a crystal that really has none."], "structure": {"cell": {"a": 7.279, "b": 7.261, "c": 7.361, "beta": 120.01}, "sites": [["Ni", "2a", 0, 0, 0], ["V", "4e", 0.2596, 0.2226, 0.459], ["P", "4e", 0.252, 0.6245, 0.2503], ["O", "4e", 0.0552, 0.7478, 0.647], ["O", "4e", 0.2248, 0.0018, 0.9058], ["O", "4e", 0.231, 0.1578, 0.2307], ["O", "4e", 0.2649, 0.5081, 0.0861], ["O", "4e", 0.4429, 0.7493, 0.8625]], "relaxed_in": "r²SCAN+U (U = 2.4 eV on Ni and 1 eV on V)", "starting_structure": "a calculated one from the Materials Project"}, "values": {"is_altermagnet": false, "largest_spin_moment_within_a_sphere_μB": 1.7, "best_other_order_less_best_altermagnet_meV_per_magnetic_atom": -1.5}, "ground_state": {"method": "r²SCAN+U", "program": "dft", "energy_above_hull_meV_per_atom": 0, "magnetic_order": "antiferromagnetic"}, "notes_on_the_results": {"notes": ["In the calculated order, spins are parallel out to 3.70 Å, and opposed in all of the V–V pairs at 4.58 Å and in none at 5.03 Å. The real crystal's pattern can be another.", "It isn't an altermagnet, since a translation takes one spin's atoms to the other's, which makes the two spins' bands the same at every k-point. Of the orders that were searched, the best altermagnet lies 1.5 meV per Ni or V atom higher. That compares the best order of each sort on the structure and k-points of the search's rougher runs, and so leaves out what each gains by relaxing."]}}